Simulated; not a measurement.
{"material": "amorphous Zr₀.₆Ti₀.₄O₂ on monolayer MoS₂", "family": "amorphous insulators on monolayer channels", "design": {"channel": "MoS2", "host": "Zr", "guest": "Ti", "share": 0.4, "nitrogen": 0}, "what": "one periodic stack of amorphous Zr₀.₆Ti₀.₄O₂ and monolayer MoS₂, with two interfaces", "formula": "Mo12Ti15Zr22H8O78S24", "method": "A stack is periodic, with one perfect trigonal prismatic sheet of 12 formula units between the two faces of a film of the insulator. The film was melted and quenched alone by the learned potential PET-MAD, with every mass set to 25 u, and four hydrogens on each face, which extra anions balance (two H₂O in an oxide). Restraints kept it within 21 Å, the anions apart, and each hydrogen on an anion near its face. That potential, with D3's dispersion, laid the sheet on the film and set the stack's height. Then r²SCAN+rVV10 relaxed its atoms for up to about eight steps at Γ, and r²SCAN at one other k-point lined up the sheet and the film's middle by the potentials at their atoms. The insulator's edges are medians over 6 cells of the glass alone, which PET-MAD quenched and r²SCAN relaxed. They are from PBE0 with 1/ε∞ of exact exchange, in one snapshot of PET-MAD's zero-point and 300 K vibrations. The sheet is cut from the 2H crystal, as r²SCAN+rVV10 relaxes that. Its edges are the free sheet's in HSE06, each moved as spin–orbit coupling moves r²SCAN's. The code is our DFT code, but for the crystal, the spin–orbit shifts and the glass's ε∞, which are VASP's.", "check_against_measurements": {"summary": "This method failed its check, against 20 barriers for holes by photoemission on MoS₂ and WS₂ of one or more layers. A change of insulator was 1.31 eV off (root mean square), where 0.5 was allowed and predicting no change gives 1.28. The values were 1.0 eV off, and the worst, one each of TiO₂ and ZnO, 2.5 eV. Three changes of channel on silica were 0.95 eV off, against 0.57. Six conduction edges by internal photoemission were from 0.4 eV too low to 1.4 eV too high. These figures are from before hydrogen was tethered to the anions in the melt. The channel's gap, which the barrier for electrons subtracts, is unchecked, as are the density, the permittivity and the bonds.", "properties": {}}, "caveats": ["The barriers rest on the dipoles of the film's faces, which the potential and the assumed amount of hydrogen set, and the standard errors leave that out. The potential feels no long-range field, and nothing keeps a film unpolarised. So a stack's barriers are for the film's middle, between faces whose own can differ by 2 eV. An insulator that is grown on a sheet may meet it quite differently, and its screening of the sheet's gap isn't included.", "A stack has a gap if r²SCAN gives it over 0.3 eV at its one k-point. The others are averaged in, and the mean is unsound if they are the majority.", "By our own rule, a cell is partly crystallised if its cations' strongest Bragg peak is over half a perfect crystal's. Glassy ones have 0.15 to 0.4 of it, and some lie between.", "The hybrid's gaps of these glasses can miss those of real films by about 2 eV either way. Silica's is 9.9 eV against a measured 8.9 (Afanas'ev and Stesmans, 2000).", "The quick quench leaves defects in some films, such as molecules of water, or silicon with under four anions."], "against_photoemission": "This very pair wasn't compared. In the check's ZrO₂ on monolayer MoS₂, the barrier for holes is 1.51 eV below one group's measured value. In the check's ZrO₂ on multilayer MoS₂, the barrier for holes is 0.23 eV above one group's measured value. Those two groups' measurements conflict by about 1.7 eV, once the calculated change with thickness is allowed for. This design may miss by another amount.", "this_stack": {"electron_barrier_ev": 1.537, "hole_barrier_ev": 1.364, "r2scan_gap_at_one_k_point_ev": 2.101}, "mean_of_all_stacks": {"electron_barrier_ev": 1.187, "hole_barrier_ev": 1.716, "percent_with_a_gap": 100.0}, "partly_crystallised": false, "strongest_bragg_peak_of_the_cations": 0.198, "closest_pair_across_without_hydrogen": {"atoms": "S–O", "angstrom": 2.82}, "hydrogens_on_no_anion": 0, "oxygens_with_two_or_more_hydrogens": 1, "quench_ps": 13.8, "structure_from_learned_potential": {"lattice_angstrom": [[11.0, 0.0, 0.0], [-5.5, 9.526, 0.0], [0.0, 0.0, 24.253]], "sites_fractional": [["Mo", 0.1581, 0.6694, 0.0616], ["S", 0.8267, 0.339, 0.9966], ["S", 0.8261, 0.3375, 0.1249], ["Mo", 0.3271, 0.0059, 0.0613], ["S", 0.9928, 0.6722, 0.9977], ["S", 0.992, 0.6707, 0.1258], ["Mo", 0.1603, 0.1728, 0.0605], ["S", 0.8272, 0.8381, 0.997], ["S", 0.8255, 0.8383, 0.125], ["Mo", 0.3249, 0.5035, 0.0601], ["S", 0.9937, 0.1723, 0.9964], ["S", 0.9941, 0.173, 0.1244], ["Mo", 0.4937, 0.8376, 0.0602], ["S", 0.159, 0.5055, 0.9967], ["S", 0.1596, 0.5036, 0.125], ["Mo", 0.4921, 0.3379, 0.0605], ["S", 0.1597, 0.0046, 0.9972], ["S", 0.1602, 0.007, 0.1247], ["Mo", 0.6591, 0.6706, 0.0609], ["S", 0.326, 0.3379, 0.9959], ["S", 0.3265, 0.339, 0.1245], ["Mo", 0.8273, 0.0058, 0.0607], ["S", 0.4929, 0.6698, 0.9964], ["S", 0.4908, 0.6706, 0.1239], ["Mo", 0.6599, 0.1724, 0.0605], ["S", 0.3238, 0.8371, 0.9981], ["S", 0.3285, 0.8377, 0.1247], ["Mo", 0.8259, 0.5042, 0.0612], ["S", 0.4928, 0.1713, 0.9967], ["S", 0.4939, 0.1728, 0.1248], ["Mo", 0.9931, 0.8381, 0.0616], ["S", 0.6598, 0.5043, 0.9967], ["S", 0.6581, 0.504, 0.1251], ["Mo", 0.9932, 0.3385, 0.0606], ["S", 0.6615, 0.0067, 0.9966], ["S", 0.6589, 0.005, 0.124], ["O", 0.8292, 0.2647, 0.8475], ["O", 0.9595, 0.0724, 0.5288], ["O", 0.8032, 0.2279, 0.7243], ["Zr", 0.7645, 0.1567, 0.6381], ["O", 0.2755, 0.8845, 0.6017], ["Ti", 0.5845, 0.5635, 0.2874], ["Ti", 0.2943, 0.2939, 0.342], ["Ti", 0.3894, 0.8925, 0.6588], ["O", 0.0112, 0.4629, 0.7717], ["O", 0.5476, 0.0776, 0.671], ["O", 0.2318, 0.2362, 0.8101], ["O", 0.0091, 0.5754, 0.8832], ["O", 0.2228, 0.7521, 0.3497], ["O", 0.1674, 0.5643, 0.5512], ["O", 0.1808, 0.3645, 0.3495], ["O", 0.7825, 0.7748, 0.5874], ["Ti", 0.7888, 0.1366, 0.7923], ["O", 0.8819, 0.403, 0.5051], ["O", 0.7107, 0.1464, 0.45], ["O", 0.9822, 0.6148, 0.5811], ["O", 0.5638, 0.6414, 0.6717], ["Zr", 0.5942, 0.2104, 0.4173], ["O", 0.6035, 0.4436, 0.5609], ["Zr", 0.7844, 0.5891, 0.5881], ["O", 0.5146, 0.8963, 0.2791], ["O", 0.1833, 0.0968, 0.3503], ["O", 0.0778, 0.6617, 0.4613], ["O", 0.3863, 0.3049, 0.404], ["O", 0.4576, 0.6387, 0.5574], ["O", 0.4231, 0.3947, 0.2886], ["Zr", 0.4095, 0.8863, 0.8113], ["Zr", 0.1611, 0.7612, 0.5351], ["O", 0.094, 0.349, 0.489], ["O", 0.235, 0.8343, 0.8576], ["O", 0.0553, 0.9068, 0.7833], ["Zr", 0.3094, 0.7974, 0.2741], ["Zr", 0.1458, 0.5253, 0.3468], ["Ti", 0.8892, 0.558, 0.4528], ["O", 0.6045, 0.6937, 0.3411], ["Zr", 0.9176, 0.2641, 0.4432], ["O", 0.9784, 0.2797, 0.5993], ["O", 0.6115, 0.6889, 0.2339], ["O", 0.8242, 0.5896, 0.7731], ["O", 0.2849, 0.0219, 0.6823], ["O", 0.3695, 0.7796, 0.5038], ["Zr", 0.9716, 0.9905, 0.3746], ["O", 0.8415, 0.6597, 0.5001], ["O", 0.8153, 0.8296, 0.4183], ["O", 0.7757, 0.7718, 0.7353], ["O", 0.9709, 0.4857, 0.2896], ["O", 0.1897, 0.1491, 0.6135], ["O", 0.7777, 0.5795, 0.6699], ["O", 0.0663, 0.9909, 0.4475], ["O", 0.8738, 0.8726, 0.3042], ["O", 0.6225, 0.9844, 0.8028], ["Ti", 0.7808, 0.8279, 0.6623], ["Ti", 0.9486, 0.7597, 0.7385], ["O", 0.8763, 0.6106, 0.382], ["O", 0.9211, 0.0872, 0.8032], ["O", 0.4467, 0.1944, 0.4808], ["O", 0.5085, 0.525, 0.8016], ["Zr", 0.3359, 0.822, 0.4213], ["Zr", 0.4612, 0.167, 0.7233], ["O", 0.9494, 0.4189, 0.3918], ["O", 0.7363, 0.5413, 0.2849], ["O", 0.5029, 0.5802, 0.454], ["Ti", 0.2475, 0.3048, 0.6823], ["O", 0.6779, 0.4125, 0.4448], ["Zr", 0.8493, 0.4476, 0.7165], ["Zr", 0.6256, 0.5442, 0.7369], ["Zr", 0.1992, 0.6185, 0.7337], ["O", 0.3389, 0.8387, 0.7316], ["Zr", 0.894, 0.875, 0.5052], ["Ti", 0.977, 0.4417, 0.5693], ["O", 0.8051, 0.0341, 0.2373], ["O", 0.2466, 0.5984, 0.2736], ["O", 0.2403, 0.4421, 0.7302], ["O", 0.2746, 0.4183, 0.6221], ["Zr", 0.5123, 0.4053, 0.4888], ["Zr", 0.6751, 0.8647, 0.2755], ["O", 0.0677, 0.8868, 0.5563], ["O", 0.3131, 0.3593, 0.5151], ["O", 0.6762, 0.2953, 0.3436], ["O", 0.4134, 0.3299, 0.7053], ["Zr", 0.3041, 0.4478, 0.8097], ["O", 0.6693, 0.0708, 0.5679], ["Zr", 0.1195, 0.2423, 0.5582], ["O", 0.8322, 0.3784, 0.6326], ["O", 0.5079, 0.836, 0.6253], ["Ti", 0.8156, 0.4698, 0.3318], ["O", 0.2779, 0.6573, 0.6573], ["Zr", 0.2978, 0.5384, 0.4942], ["O", 0.643, 0.3565, 0.7355], ["Zr", 0.5599, 0.8719, 0.5435], ["O", 0.2693, 0.5984, 0.4178], ["O", 0.4076, 0.0326, 0.3893], ["O", 0.3193, 0.6547, 0.8011], ["O", 0.7947, 0.9936, 0.6605], ["O", 0.428, 0.0752, 0.7931], ["O", 0.4801, 0.8402, 0.8911], ["O", 0.2003, 0.8634, 0.2345], ["Ti", 0.0779, 0.089, 0.7811], ["Zr", 0.2762, 0.0823, 0.4314], ["Ti", 0.6185, 0.7502, 0.421], ["O", 0.0397, 0.6614, 0.7108], ["O", 0.6883, 0.8427, 0.4964], ["O", 0.0954, 0.1507, 0.7112], ["Ti", 0.0003, 0.4283, 0.8476], ["O", 0.9209, 0.1295, 0.3872], ["Ti", 0.4122, 0.6154, 0.6294], ["O", 0.2565, 0.9149, 0.4733], ["O", 0.9798, 0.8706, 0.6674], ["O", 0.1496, 0.412, 0.8648], ["Ti", 0.1483, 0.9686, 0.6272], ["O", 0.5332, 0.8508, 0.4094], ["H", 0.8603, 0.7784, 0.3061], ["H", 0.8801, 0.1001, 0.2143], ["H", 0.9925, 0.5196, 0.2523], ["H", 0.168, 0.9129, 0.2118], ["H", 0.092, 0.6701, 0.8785], ["H", 0.4246, 0.8282, 0.9241], ["H", 0.1864, 0.8841, 0.848], ["H", 0.5781, 0.894, 0.9008]]}, "structure_after_r2scan": {"lattice_angstrom": [[11.0, 0.0, 0.0], [-5.5, 9.526, 0.0], [0.0, 0.0, 24.253]], "sites_fractional": [["Mo", 0.0883, 0.6182, 0.0815], ["S", 0.7544, 0.2854, 0.0171], ["S", 0.7553, 0.2861, 0.1462], ["Mo", 0.2567, 0.9526, 0.0817], ["S", 0.9221, 0.6178, 0.0166], ["S", 0.9218, 0.6189, 0.1456], ["Mo", 0.0892, 0.12, 0.0805], ["S", 0.7558, 0.7855, 0.0165], ["S", 0.758, 0.7858, 0.1447], ["Mo", 0.2544, 0.4519, 0.0804], ["S", 0.922, 0.1198, 0.0165], ["S", 0.9231, 0.1194, 0.1455], ["Mo", 0.4228, 0.7849, 0.081], ["S", 0.0869, 0.4519, 0.0165], ["S", 0.0882, 0.4514, 0.1456], ["Mo", 0.4216, 0.2855, 0.0813], ["S", 0.0905, 0.9527, 0.0166], ["S", 0.0886, 0.9536, 0.1444], ["Mo", 0.5886, 0.6193, 0.081], ["S", 0.256, 0.2858, 0.0161], ["S", 0.2547, 0.2862, 0.1453], ["Mo", 0.7568, 0.9526, 0.0812], ["S", 0.4221, 0.6189, 0.0161], ["S", 0.4198, 0.617, 0.1447], ["Mo", 0.589, 0.1192, 0.0818], ["S", 0.2554, 0.7853, 0.0172], ["S", 0.2578, 0.7846, 0.1463], ["Mo", 0.7554, 0.4525, 0.0815], ["S", 0.4227, 0.119, 0.0172], ["S", 0.4224, 0.1195, 0.1463], ["Mo", 0.9229, 0.785, 0.0805], ["S", 0.5886, 0.4521, 0.017], ["S", 0.5878, 0.4531, 0.1457], ["Mo", 0.9212, 0.2855, 0.0813], ["S", 0.5905, 0.9532, 0.0174], ["S", 0.5894, 0.9511, 0.1457], ["O", 0.877, 0.3023, 0.8416], ["O", 0.9853, 0.1027, 0.5151], ["O", 0.843, 0.2531, 0.7194], ["Zr", 0.8106, 0.1828, 0.6332], ["O", 0.3091, 0.9057, 0.5863], ["Ti", 0.5815, 0.57, 0.2806], ["Ti", 0.2878, 0.3142, 0.3408], ["Ti", 0.4236, 0.92, 0.6463], ["O", 0.0576, 0.496, 0.7641], ["O", 0.592, 0.1066, 0.6586], ["O", 0.2742, 0.2713, 0.798], ["O", 0.0572, 0.6145, 0.876], ["O", 0.2064, 0.7508, 0.3516], ["O", 0.2231, 0.6141, 0.5455], ["O", 0.1635, 0.3672, 0.3586], ["O", 0.8243, 0.7815, 0.5751], ["Ti", 0.8315, 0.1694, 0.7885], ["O", 0.8778, 0.4119, 0.515], ["O", 0.6788, 0.1063, 0.4561], ["O", 0.0291, 0.6403, 0.5738], ["O", 0.6066, 0.6769, 0.658], ["Zr", 0.6189, 0.2199, 0.4129], ["O", 0.6247, 0.4532, 0.5523], ["Zr", 0.8201, 0.5855, 0.5761], ["O", 0.4462, 0.865, 0.2873], ["O", 0.1858, 0.1149, 0.342], ["O", 0.0931, 0.6241, 0.453], ["O", 0.3875, 0.3146, 0.3989], ["O", 0.4918, 0.673, 0.5431], ["O", 0.4084, 0.4107, 0.2846], ["Zr", 0.4532, 0.9202, 0.8025], ["Zr", 0.1901, 0.7815, 0.5202], ["O", 0.0971, 0.3835, 0.5007], ["O", 0.2714, 0.8714, 0.8433], ["O", 0.0993, 0.9416, 0.7711], ["Zr", 0.2444, 0.7628, 0.2708], ["Zr", 0.1106, 0.5199, 0.3639], ["Ti", 0.9044, 0.5339, 0.4467], ["O", 0.6158, 0.6729, 0.3427], ["Zr", 0.8938, 0.2145, 0.4705], ["O", 0.0254, 0.3061, 0.601], ["O", 0.5849, 0.7096, 0.2413], ["O", 0.8647, 0.6188, 0.7621], ["O", 0.3308, 0.0424, 0.6685], ["O", 0.414, 0.8197, 0.484], ["Zr", 0.9771, 0.0043, 0.3697], ["O", 0.8902, 0.6744, 0.491], ["O", 0.841, 0.8183, 0.4106], ["O", 0.8168, 0.7972, 0.7226], ["O", 0.9339, 0.4037, 0.2909], ["O", 0.2312, 0.172, 0.604], ["O", 0.8129, 0.6014, 0.6581], ["O", 0.0858, 0.0023, 0.4387], ["O", 0.8562, 0.9057, 0.2994], ["O", 0.6655, 0.0169, 0.8016], ["Ti", 0.8164, 0.842, 0.6479], ["Ti", 0.9914, 0.7914, 0.7275], ["O", 0.9152, 0.5741, 0.3685], ["O", 0.9644, 0.1189, 0.7953], ["O", 0.4573, 0.1955, 0.4699], ["O", 0.5518, 0.5568, 0.7901], ["Zr", 0.3784, 0.8434, 0.4011], ["Zr", 0.5051, 0.1965, 0.7107], ["O", 0.9231, 0.3688, 0.4129], ["O", 0.736, 0.5493, 0.2702], ["O", 0.532, 0.5904, 0.4498], ["Ti", 0.2905, 0.3424, 0.6741], ["O", 0.692, 0.4206, 0.4401], ["Zr", 0.8918, 0.4766, 0.709], ["Zr", 0.6671, 0.5718, 0.725], ["Zr", 0.2444, 0.6541, 0.7245], ["O", 0.3877, 0.872, 0.7219], ["Zr", 0.9231, 0.8787, 0.4967], ["Ti", 0.0279, 0.467, 0.5616], ["O", 0.7335, 0.0526, 0.2643], ["O", 0.1845, 0.5683, 0.2811], ["O", 0.2855, 0.479, 0.7214], ["O", 0.3206, 0.4526, 0.6125], ["Zr", 0.5235, 0.408, 0.4827], ["Zr", 0.6255, 0.8647, 0.2965], ["O", 0.1059, 0.9154, 0.5431], ["O", 0.3245, 0.3758, 0.5036], ["O", 0.6658, 0.3032, 0.3366], ["O", 0.4556, 0.3589, 0.6937], ["Zr", 0.3492, 0.4839, 0.8014], ["O", 0.7488, 0.1158, 0.5551], ["Zr", 0.1499, 0.2595, 0.5528], ["O", 0.8766, 0.4058, 0.6273], ["O", 0.5455, 0.8759, 0.6068], ["Ti", 0.8065, 0.4601, 0.3125], ["O", 0.3255, 0.6959, 0.6483], ["Zr", 0.3239, 0.5638, 0.4865], ["O", 0.684, 0.3842, 0.7267], ["Zr", 0.6013, 0.9218, 0.5262], ["O", 0.3053, 0.6187, 0.4077], ["O", 0.4395, 0.0527, 0.3778], ["O", 0.3631, 0.6888, 0.7926], ["O", 0.8325, 0.0093, 0.6469], ["O", 0.4721, 0.1074, 0.7809], ["O", 0.4907, 0.8673, 0.8901], ["O", 0.0971, 0.8125, 0.253], ["Ti", 0.12, 0.1231, 0.7698], ["Zr", 0.2912, 0.088, 0.4167], ["Ti", 0.6503, 0.7538, 0.4159], ["O", 0.0819, 0.6912, 0.7014], ["O", 0.7222, 0.8668, 0.4862], ["O", 0.1347, 0.1847, 0.7], ["Ti", 0.0477, 0.4666, 0.8403], ["O", 0.9107, 0.1142, 0.4037], ["Ti", 0.4549, 0.6533, 0.6154], ["O", 0.2557, 0.902, 0.4488], ["O", 0.0233, 0.8945, 0.6556], ["O", 0.1965, 0.4491, 0.857], ["Ti", 0.1884, 0.99, 0.6145], ["O", 0.5839, 0.867, 0.3842], ["H", 0.8559, 0.8212, 0.2878], ["H", 0.8313, 0.102, 0.2545], ["H", 0.0138, 0.4467, 0.2662], ["H", 0.0848, 0.8813, 0.2332], ["H", 0.1346, 0.711, 0.8686], ["H", 0.4141, 0.8433, 0.9154], ["H", 0.2216, 0.9175, 0.8299], ["H", 0.5751, 0.9244, 0.9111]]}, "definitions": "The barrier for holes is the channel's valence edge less the insulator's, and that for electrons is the insulator's conduction edge less the channel's. By our own rule, the glass's valence edge passes over one filled level for every 20 anions, which in oxides usually puts it 0.2 to 0.7 eV under the highest, and with nitrogen can put it further. Its conduction edge passes over up to as many empty levels that are spread over fewer than ten atoms.", "run_times": ["r²SCAN and HSE06 on the channel in our DFT code, 2 runs (3 to 12 atoms): 8 to 30 s each on 16 vCPUs (AMD EPYC, Intel Xeon).", "melt, quench and vibrations of the glass with PET-MAD, 6 runs (105 atoms): 2,204 to 2,506 s each on 4 vCPUs (AMD EPYC).", "r²SCAN relaxation of the glass in our DFT code, 6 runs (105 atoms): 229 to 558 s each on 16 vCPUs (AMD EPYC).", "levels of the glass in our DFT code, once with HSE06 and twice with dielectric-dependent PBE0, 6 runs (105 atoms): 241 to 384 s each on 16 vCPUs (AMD EPYC).", "melt and quench of the film with PET-MAD, 16 runs (123 atoms): 2,010 to 2,421 s each on 4 vCPUs (AMD EPYC).", "relaxation of the sheet on the film with PET-MAD and D3, 16 runs (159 atoms): 351 to 677 s each on 4 vCPUs (AMD EPYC, Intel Xeon).", "r²SCAN+rVV10 relaxation of the stack in our DFT code, 16 runs (159 atoms): 66 to 162 s each on 16 vCPUs (AMD EPYC, Intel Xeon)."]}